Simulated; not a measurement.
{"formula": "BAs", "space_group": "F-43m", "property": "a dopant's or impurity's charge states, levels and formation energy", "of": {"defect": "Re on B's site"}, "series": ["Guests on B's site in BAs (F-43m)", "Re on B's site in different crystals"], "results": {"r²SCAN": {"method": {"name": "r²SCAN supercell at one k-point, searched from several starting structures in PBEsol, corrected for its size, and set against HSE06's band edges, with the energies of the states that are stable or nearly so from a larger supercell of 128 atoms at four k-points", "program": "VASP 6.6.1 for the supercells and the alignment of the band edges, and our DFT code for the host's permittivities, gap in HSE06 and competing phases, with our own scripts for the search, the relaxations and the size correction", "known_error": "As it's run here, against 33 measured levels of 4d and 5d metals on a site (21 in Si or Ge), this method was 0.18 eV off on average, or 14% of the gap (35% at worst), and mostly too high, where guessing mid-gap is 26% off. Any that it didn't find in the gap (5) count as at its edge. That passed our mark. The tests of the method as it's run here weren't blind: the calculation, and our rules for which values count, were refined after results on those cases had been seen, though nothing was fitted to them. Formation energies were checked only for 8 interstitial 3d metals in Si, and were 0.43 eV (16%) from measured ones on average, and mostly too low.", "formation_energies": "They are VASP's, all lowered by 0.04 eV, which is our DFT code's difference from it on single points at a charge of 0, each with its own elements. That is because VASP's PAW files here are lighter."}, "values": {"host_band_gap_in_HSE06_eV": 1.83, "stable_charges": [0], "transition_levels": [], "formation_energy_with_fermi_level_at_valence_band_top_eV": {"+2": 5.4, "+1": 4.8, "0": 4.77, "-1": 6.74, "-2": 8.9}, "formation_energy_with_fermi_level_in_mid_gap_eV": 4.77, "growth_for_these_energies": {"favours_the_defect": "most", "chemical_potentials_from_elements_at_0_K_eV": {"Re": -0.89, "B": -0.24}, "in_equilibrium_with": ["the phases into which the crystal would decompose, in its place", "elemental As", "solid B₆As from the Materials Project", "solid ReB₂ from the Materials Project"]}}, "bader_charges": {"method": "Bader's partition of r²SCAN's density in our DFT code, on VASP's structures and spins, in units of e. They are usually much smaller than formal charges.", "by_the_cell's_charge": {"0": {"guest": 0.17, "atom_that_it_replaces": 0.21, "nearest_neighbours": [{"element": "As", "count": 4, "mean_charge": -0.19, "in_the_perfect_crystal": -0.21}]}}}, "second_code": {"method": "Our DFT code repeated the stable states in r²SCAN as single points on VASP's structures and spins, with its own PAW files and its own energies of the elements. It then searched each for a lower electronic state, with the spin free and the atoms held. The structures, the band edges, any change in a larger supercell and any hydrogen-like estimate are taken from the first calculation, so those aren't checked.", "formation_energy_from_the_elements_in_mid_gap": {"VASP_eV": 4.17, "dft_eV": 4.13, "difference_as_percent": -0.9}, "search_by_charge": {"0": "It found no state more than 0.05 eV lower."}}}, "HSE06": {"method": {"name": "HSE06 supercell at one k-point, with the atoms relaxed from where r²SCAN left them after a search in PBEsol, and corrected for its size, with r²SCAN's changes of energy in a larger supercell of 128 atoms at four k-points", "program": "Our DFT code, after the semilocal runs in VASP 6.6.1, with our own scripts for the search, the relaxations and the size correction", "known_error": "As it's run here, against 33 measured levels of 4d and 5d metals on a site (21 in Si or Ge), this method was 0.12 eV off on average, or 10% of the gap (32% at worst), and mostly too high, where guessing mid-gap is 26% off. Any that it didn't find in the gap (6) count as at its edge. That passed our mark. The tests of the method as it's run here weren't blind: the calculation, and our rules for which values count, were refined after results on those cases had been seen, though nothing was fitted to them."}, "values": {"host_band_gap_eV": 1.83, "stable_charges": [0], "transition_levels": []}}, "DD-RSH-CAM": {"method": {"name": "DD-RSH-CAM supercell at one k-point, with the atoms relaxed from where r²SCAN left them after a search in PBEsol, and corrected for its size, with r²SCAN's changes of energy in a larger supercell of 128 atoms at four k-points", "program": "Our DFT code, after the semilocal runs in VASP 6.6.1, with our own scripts for the search, the relaxations and the size correction", "known_error": "As it's run here, against 31 measured levels of 4d and 5d metals on a site (21 in Si or Ge), this method was 0.17 eV off on average, or 13% of the gap (32% at worst), and mostly too high, where guessing mid-gap is 25% off. Any that it didn't find in the gap (6) count as at its edge. That passed our mark. It gave no value for 2 more. The tests of the method as it's run here weren't blind: the calculation, and our rules for which values count, were refined after results on those cases had been seen, though nothing was fitted to them."}, "values": {"host_band_gap_eV": 1.79, "stable_charges": [0], "transition_levels": []}}}, "agreement": "The functionals r²SCAN, HSE06 and DD-RSH-CAM agree that this defect stays neutral, with no donor or acceptor level. These results aren't independent: the hybrids start from r²SCAN's structures and spins, or from each other's, and try no other charge, and r²SCAN takes HSE06's band edges.", "formation_energy_from_the_elements_in_mid_gap": {"about": "The guest comes from its element at 0 K, and any atom that it replaces returns to its own, so no compound limits their chemical potentials. The Fermi level is in the middle of HSE06's gap, and each method has its own lowest charge there. The elements have r²SCAN's structures and magnetic orders in each method, but for weak moments and moves worth under 0.05 eV, and any change that r²SCAN found in a larger supercell is added in each. Unless it's noted otherwise, the r²SCAN and rev-vdW-DF2 values are VASP's, shifted by our DFT code's difference from it on single points in r²SCAN. The HSE06 value comes from the same code and supercells as its levels, with no dispersion forces. The rev-vdW-DF2 value comes from single points in VASP on r²SCAN's structures and spins, at each charge within 0.5 eV of the lowest in r²SCAN. HSE06's and rev-vdW-DF2's formation energies haven't been checked against measurements. HSE06's value rests on elemental Re, and a hybrid is poorly suited to a metal with partly filled d bands.", "r²SCAN": {"program": "VASP, shifted towards our DFT code", "charge": 0, "energy_eV": 4.13}, "HSE06": {"program": "our DFT code", "charge": 0, "energy_eV": 4.11, "by_charge_with_fermi_level_at_valence_band_top_eV": {"0": 4.11}}, "rev-vdW-DF2": {"program": "VASP, shifted towards our DFT code", "charge": 0, "energy_eV": 4.4}, "agreement": {"on_the_sign": "they agree", "spread_eV": 0.29, "spread_as_percent_of_the_mean_size": 7}}, "explaining_quantities": {"about": "These are for the first supercell, and the charges that came out stable, except those whose energy is only an estimate. Each functional relaxes from the last one's structure, and stops once it's predicted to gain under 8 meV more (16 in r²SCAN, after its first step), so distances may be a few hundredths of an Å off its own minimum, or still the last one's. One k-point can split bonds that should be equal, by as much as 6% for a soft centre in a narrow gap, and so a splitting of that size doesn't show a real distortion. A guest's move off its site may be false too. Orbitals are Kohn–Sham ones at the supercell's one k-point, which misses the band edges, and count from that functional's own valence-band top with no correction for the cell's charge, so they aren't transition levels. The nearest atoms needn't all be bonded.", "host_band_edges_on_r²SCAN's_structure_with_the_mean_potentials_aligned": {"r²SCAN": {"valence_band_top_eV": 0.0, "conduction_band_bottom_eV": 1.37}, "HSE06": {"valence_band_top_eV": -0.3, "conduction_band_bottom_eV": 1.52}}, "host_static_permittivity_in_r²SCAN_principal_values": [9.4, 9.4, 9.4], "r²SCAN": {"moments_and_shares": "within VASP's atomic spheres", "nearest_atoms_of_the_replaced_atom_Å": {"As": [2.07, 2.07, 2.08, 2.08]}, "by_charge": {"0": {"nearest_atoms_Å": {"As": [2.27, 2.28, 2.28, 2.29]}, "guest_off_its_site_Å": 0.03, "largest_move_of_a_host_atom_Å": 0.22, "the_cell's_moment_μB": 0, "highest_filled_orbital": {"eV": -0.1, "percent_on_the_guest": 70}, "lowest_empty_orbital": {"eV": 1.5, "percent_on_the_guest": 47}}}}, "HSE06": {"moments_and_shares": "Hirshfeld's and Voronoi's, in our DFT code", "nearest_atoms_of_the_replaced_atom_Å": {"As": [2.07, 2.07, 2.08, 2.08]}, "by_charge": {"0": {"nearest_atoms_Å": {"As": [2.28, 2.28, 2.3, 2.3]}, "guest_off_its_site_Å": 0.04, "largest_move_of_a_host_atom_Å": 0.24, "the_cell's_moment_μB": 0, "highest_filled_orbital": {"eV": -0.26, "percent_on_the_guest": 55}, "lowest_empty_orbital": {"eV": 2.03, "percent_on_the_guest": 30}}}}, "DD-RSH-CAM": {"moments_and_shares": "Hirshfeld's and Voronoi's, in our DFT code", "nearest_atoms_of_the_replaced_atom_Å": {"As": [2.07, 2.07, 2.08, 2.08]}, "by_charge": {"0": {"nearest_atoms_Å": {"As": [2.28, 2.28, 2.3, 2.3]}, "guest_off_its_site_Å": 0.04, "largest_move_of_a_host_atom_Å": 0.24, "the_cell's_moment_μB": 0, "highest_filled_orbital": {"eV": -0.33, "percent_on_the_guest": 53}, "lowest_empty_orbital": {"eV": 2.06, "percent_on_the_guest": 28}}}}}, "structure": {"host": {"relaxed_in": "r²SCAN", "relaxed_by": "our DFT code", "cell": {"a": 4.784}, "sites": [["B", "4a", 0, 0, 0], ["As", "4c", 0.25, 0.25, 0.25]], "starting_structure": "a measured one from the Crystallography Open Database"}, "defect_in_r²SCAN": {"supercell_vectors_Å": [[-7.177, 0.0, 7.177], [0.0, 7.177, 7.177], [-7.177, 7.177, 0.0]], "the_16_nearest_atoms_from_the_guest_by_charge_Å": {"0": [["As", -1.32, -1.31, 1.29], ["As", 1.32, 1.33, 1.29], ["As", 1.31, -1.3, -1.34], ["As", -1.31, 1.32, -1.34], ["B", 0.01, -2.42, 2.39], ["B", -2.42, 0.02, 2.39], ["B", 2.43, -0.01, 2.39], ["B", 0.0, 2.43, 2.39], ["B", -2.41, -2.41, -0.05], ["B", 2.42, 2.42, -0.05], ["B", 2.43, -2.42, -0.05], ["B", -2.42, 2.43, -0.05], ["B", 0.01, -2.41, -2.45], ["B", -2.41, 0.0, -2.45], ["B", 2.42, 0.01, -2.45], ["B", 0.0, 2.42, -2.45]]}}}, "notes": {"on all the methods": ["Charges from +4 to −2 were calculated, in a supercell of 54 atoms whose images lie 10.1 Å apart. There, at one mean-value k-point, away from Γ, VASP relaxed 65 defect structures with PBEsol, and then, with r²SCAN, the best at each charge that the defect held. A relaxation stops, often at its first step in the second functional, once it is predicted to gain under 4 meV more in the first or 8 meV in the second (16 after its first step), and that gain is counted. One that runs out of steps may have up to 50 meV left. The size correction (after Kumagai and Oba) uses a static permittivity of 9.4. Of the structures in PBEsol, 24 began from random distortions, at charges of +1, 0, −1 and −2. Where PBEsol left other forms near the best there, the lowest few were relaxed in r²SCAN too. Last, seven in PBEsol began from the best structure of a nearby charge. That stage found no clearly lower state that is counted.", "Only the nearest neighbours are listed, so longer bonds may be left out.", "Every value leaves out spin–orbit coupling, which in r²SCAN narrows the host's gap by 0.07 eV (5%). It is strong in the 5d shell of Re, so any level or spin that involves that shell is less sure.", "The host was relaxed with its symmetry kept. On a coarser k-mesh that both codes took, VASP's gap with the supercell's PAW files differs from our DFT code's in HSE06 by +0.004 eV (+0.2%), and in DD-RSH-CAM by +0.047 eV (+2.6%). The conduction-band bottom is set by our DFT code's gap, so depths below it from VASP's cells would change by as much against VASP's own.", "DD-RSH-CAM's share of exact exchange comes from the electronic permittivity in r²SCAN, and wasn't made self-consistent. Fitted to the screening in the random-phase approximation on r²SCAN's bands, its inverse range is 1.37 Å⁻¹.", "The search can still miss a lower structure. In 91 settled defects of a random sample, twelve further random starting structures at each charge that they held lowered the least energy at some Fermi level by over 0.1 eV in 11, in r²SCAN's first supercell. The median of those falls was 0.4 eV (17% of the gap), and the largest 1.9 eV. Counting unstable charges too, 27 of 424 states fell by over 0.1 eV. This record's values include no such further random structures.", "To scale any error here, 0.1 eV is 5.5% of this crystal's gap in HSE06. The tests and other runs of ours that the methods' notes cite mostly used earlier builds of the programs."], "on r²SCAN": ["Aligned by the mean electrostatic potential, HSE06's valence-band top lies 0.30 eV below r²SCAN's, and its conduction-band bottom 0.15 eV above r²SCAN's, whose gap is 1.37 eV with the supercell's settings. Unless it is said below, a deep level stays put while those edges move, so its depth changes by that edge's shift.", "With r²SCAN, VASP also relaxed the states that are stable or nearly so in a larger supercell, of 128 atoms whose images lie 13.5 Å apart, and corrected them likewise. That changed their energies by −0.12 eV at +1, −0.26 eV at 0 and −0.14 eV at −1. In that cell they and the perfect crystal were last relaxed with four k-points in place of one, which by itself changed their energies by up to 0.16 eV. But at +1 the run with four can't be used, as it didn't finish, moved the far atoms too or brought one of the defect's levels into a band. So the energy there is less sure, and takes that change from the nearest charge that has its own. The results include those changes, while the structures are the first cell's. Any other charge takes the change of the nearest one that was repeated. Counting from the valence-band top, the first cell alone gave (+1/0) at 0.12 eV. A still larger cell might move the formation energy by up to as much again, either way.", "The defect is neutral at every Fermi level, with no level in the gap. No positive state was found to be stable in the gap (though the crossing (+1/0) lies only 0.02 eV inside the valence band). No negative state was found to be stable in the gap (though the crossing (0/−1) lies only 0.13 eV inside the conduction band).", "At a charge of 0, it has 4 As at 2.28 Å, where B had 4 As at 2.07 Å.", "At a charge of −2 it or the atoms near it can rearrange, but the best such structure that was found misses being stable by 0.47 eV where it comes nearest: it has 4 As at 2.30 to 2.32 Å, where B had 4 As at 2.07 Å, and lies 0.6 Å off the site, and one As atom has moved 0.8 Å away from the defect's site, and two As have formed a bond of 2.80 Å.", "These energies put the crystal 23 meV per atom above its competing phases of other formulas, which is within the functional's error, so it is taken as level with them, which narrows the chemical potentials' range or fixes them.", "Where Re has a partly filled d or f shell, its levels are less sure, since r²SCAN misplaces such a shell.", "With the Fermi level at the valence-band top, the formation energy is 8.50 eV at a charge of +4 and 6.93 eV at +3. By these runs those charges are never stable, and in a larger cell the defect may not keep them.", "The chemical potentials rest on energies at 0 K in r²SCAN, by our DFT code, of the elements, the host and any competing phases, each relaxed within its symmetry and searched for lower magnetic states in small cells. Those phases were picked from lists of known and predicted crystals by earlier calculations and learned potentials' estimates, so one may have been missed. Unmeasured cells that seem to be only the host with a little of the guest weren't counted."], "on HSE06": ["Our DFT code then relaxed the perfect cell and seven of the defect's structures in HSE06, on the same lattice. The perfect cell's atoms hardly moved. The valence-band top is the perfect cell's highest level, moved by HSE06's step from its k-point to the true top, and the gap of 1.8 eV is HSE06's by our DFT code.", "At each structure's end our DFT code searched for a lower electronic state, with the net spin free. The atoms were held in that search, so it can miss a state that is lower only once they have moved. For the states that count it found none more than 0.03 eV lower.", "With r²SCAN, VASP also relaxed the states that are stable or nearly so in a larger supercell, of 128 atoms whose images lie 13.5 Å apart, and corrected them likewise. That changed their energies by −0.12 eV at +1, −0.26 eV at 0 and −0.14 eV at −1. In that cell they and the perfect crystal were last relaxed with four k-points in place of one, which by itself changed their energies by up to 0.16 eV. But at +1 the run with four can't be used, as it didn't finish, moved the far atoms too or brought one of the defect's levels into a band. So the energy there is less sure, and takes that change from the nearest charge that has its own. HSE06 wasn't run in that cell, and its energies at those charges are given the same changes. Any other charge takes the change of the nearest one that was repeated.", "The defect is neutral at every Fermi level, with no level found in the gap. No positive state was found to be stable in the gap (though the crossing (+1/0) lies only 0.09 eV inside the valence band). No negative state was found to be stable in the gap (though the crossing (0/−1) lies only 0.08 eV inside the conduction band).", "Counting from the valence-band top, the study from r²SCAN's energies, in the same gap, has no level in the gap.", "At a charge of 0, it has 4 As at 2.29 Å, where B had 4 As at 2.07 Å.", "At a charge of −2 it can rearrange, but the best such structure that was found misses being stable by 0.33 eV where it comes nearest: it has 4 As at 2.29 to 2.34 Å, where B had 4 As at 2.07 Å, and lies 0.6 Å off the site, and one As atom has moved 0.9 Å away from the defect's site, and two As have formed a bond of 2.79 Å.", "The defect's own relaxation in HSE06 gained 0.03 eV at +4, 0.02 eV at +3, 0.01 eV at +2, 0.00 eV at +1, 0.01 eV at 0, 0.00 eV at −1 and 0.01 eV at −2.", "Where Re has a partly filled d or f shell, its levels are less sure, since its starting structures and spins come from semilocal functionals, and a hybrid too can misplace such a shell."], "on DD-RSH-CAM": ["Our DFT code then relaxed the perfect cell and seven of the defect's structures in DD-RSH-CAM, on the same lattice. The perfect cell's atoms hardly moved. The valence-band top is the perfect cell's highest level, moved by DD-RSH-CAM's step from its k-point to the true top, and the gap of 1.8 eV is DD-RSH-CAM's by our DFT code. DD-RSH-CAM's share of exact exchange falls from 100% at short range to 11% at long range, which is the inverse of the crystal's electronic permittivity, and is half way between at 0.3 Å.", "At each structure's end our DFT code searched for a lower electronic state, with the net spin free. The atoms were held in that search, so it can miss a state that is lower only once they have moved. For the states that count it found none more than 0.03 eV lower.", "With r²SCAN, VASP also relaxed the states that are stable or nearly so in a larger supercell, of 128 atoms whose images lie 13.5 Å apart, and corrected them likewise. That changed their energies by −0.12 eV at +1, −0.26 eV at 0 and −0.14 eV at −1. In that cell they and the perfect crystal were last relaxed with four k-points in place of one, which by itself changed their energies by up to 0.16 eV. But at +1 the run with four can't be used, as it didn't finish, moved the far atoms too or brought one of the defect's levels into a band. So the energy there is less sure, and takes that change from the nearest charge that has its own. DD-RSH-CAM wasn't run in that cell, and its energies at those charges are given the same changes. Any other charge takes the change of the nearest one that was repeated.", "The defect is neutral at every Fermi level, with no level found in the gap. No positive state was found to be stable in the gap (though the crossing (+1/0) lies only 0.09 eV inside the valence band). No negative state was found to be stable in the gap (though the crossing (0/−1) lies only 0.11 eV inside the conduction band).", "Counting from the valence-band top, the study from r²SCAN's energies, in HSE06's gap of 1.8 eV, has no level in the gap.", "At a charge of 0, it has 4 As at 2.29 Å, where B had 4 As at 2.07 Å.", "At a charge of −2 it can rearrange, but the best such structure that was found misses being stable by 0.34 eV where it comes nearest: it has 4 As at 2.30 to 2.33 Å, where B had 4 As at 2.07 Å, and lies 0.6 Å off the site, and one As atom has moved 0.9 Å away from the defect's site, and two As have formed a bond of 2.79 Å.", "The defect's own relaxation in DD-RSH-CAM gained 0.03 eV at +4, 0.02 eV at +3, 0.01 eV at +2, 0.00 eV at +1, 0.01 eV at 0, 0.00 eV at −1 and 0.01 eV at −2.", "Where Re has a partly filled d or f shell, its levels are less sure, since its starting structures and spins come from semilocal functionals, and a hybrid too can misplace such a shell."]}, "run_times": ["HSE06 single point, with a search for lower states, in our DFT code (54 atoms): 266 s on 8 vCPUs (Intel Xeon).", "HSE06 relaxation, with a search for lower states, in our DFT code, 8 runs (54 atoms): 72 to 840 s each on 8 vCPUs (AMD EPYC, Intel Xeon).", "HSE06 band edges of the host in our DFT code (2 atoms): 5 s on 16 vCPUs (AMD EPYC).", "DD-RSH-CAM single point, with a search for lower states, in our DFT code (54 atoms): 127 s on 8 vCPUs (AMD EPYC).", "DD-RSH-CAM relaxation, with a search for lower states, in our DFT code, 8 runs (54 atoms): 134 to 1,337 s each on 8 vCPUs (AMD EPYC, Intel Xeon).", "DD-RSH-CAM band edges of the host in our DFT code (2 atoms): 6 s on 16 vCPUs (AMD EPYC).", "HSE06 single point of a reference in our DFT code, 2 runs (2 to 12 atoms): 13 to 20 s each on 8 vCPUs (AMD EPYC).", "r²SCAN single point, with a search for lower states, in our DFT code, 2 runs (54 atoms): 25 to 45 s each on 8 vCPUs (AMD EPYC).", "r²SCAN single point of a reference in our DFT code, 2 runs (2 to 12 atoms): 8 to 13 s each on 8 vCPUs (Intel Xeon)."]}